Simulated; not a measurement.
{"formula": "Y2Co3NiGe4", "space_group": "P-4m2", "property": "magnetocrystalline anisotropy and orbital moments", "method": {"name": "r²SCAN with spin–orbit coupling, in the projected form, by second variation, summed by tetrahedra", "program": "dft", "known_error": "On 20 ferromagnetic metals in our tests, given their measured structures and orders, it had the measured easy direction for 16 and the anisotropy constant within a factor of two for 10, but another order can reverse its sign. r²SCAN has no unique form for spins that can tilt. On 60 random magnets with small cells, in the DFT code but with smearing, older PAW data and coarser k-meshes, the spin–orbit part in its multicollinear form, which we trust less, differed from the projected form's by a median of 21%, and had the other sign for 6. In the projected form, second variation came within 10% of self-consistent runs for 56 of the 58 of those that had both."}, "notes": ["The anisotropy is for 0 K, and includes the dipolar energy. We haven't tested the orbital moments against measurements.", "The remaining notes are on the crystal's structure and ground state.", "r²SCAN puts the magnetic metals Cr, Fe and Co too low in energy beside many of their compounds, so one that has been made can seem unstable, most of all where that element is among its competing phases.", "r²SCAN can give a metal moments that are too large, or that the real one lacks, and can choose the wrong order."], "structure": {"cell": {"a": 4.067, "c": 9.474}, "sites": [["Y", "2g", 0, 0.5, 0.2496], ["Co", "1a", 0, 0, 0], ["Co", "2g", 0, 0.5, 0.6245], ["Ni", "1b", 0.5, 0.5, 0], ["Ge", "1c", 0.5, 0.5, 0.5], ["Ge", "1d", 0, 0, 0.5], ["Ge", "2g", 0, 0.5, 0.8685]], "relaxed_in": "r²SCAN", "starting_structure": "a calculated one from the Alexandria database"}, "values": {"anisotropy_constant_MJ_per_m3": -0.11, "anisotropy_energy_meV_per_magnetic_atom": -0.11, "easy_plane_at_right_angles_to": "c", "direction_is_clear_of_the_k_point_error": true, "orbital_moments_μB": {"spins along c": {"Co1": 0.06, "Co2": 0.013, "Ni": 0.015}, "spins along a": {"Co1": 0.061, "Co2": 0.012, "Ni": 0.005}}}, "ground_state": {"method": "r²SCAN", "program": "dft", "energy_above_hull_meV_per_atom": 59, "magnetic_order": "antiferromagnetic"}, "notes_on_the_results": {"notes": ["In the calculated order, spins are parallel out to 9.09 Å, and opposed in all of the Co1–Co1 pairs at 9.47 Å and in all at 10.31 Å. That leaves out the Co atoms with smaller moments. An element's sites are numbered as they come in the structure. The real crystal's pattern can be another.", "Spin–orbit coupling is added to the collinear state by second variation. In r²SCAN the spin moments within atomic spheres are Co1 ±1.22, Co2 ±0.20, Ni ±0.24 μB.", "The spins lie in the plane at right angles to c. Along c they cost 0.111 meV per magnetic atom more, so K = −0.113 MJ/m³, to within about 0.006 from the k-points and how they are summed.", "In meV per magnetic atom, the energy along a less that along c is made of −0.100 from spin–orbit coupling in second variation with smearing, +0.001 from removing the smearing and −0.011 from the dipolar fields between the atoms (without a sample's shape). Half the change in each element's spin–orbit energy is Y −0.005, Co −0.066, Ni −0.063, Ge +0.034. That splits what two elements cause together equally between them, and would add up to the first part if second order were exact.", "Orbital moments are means over a site's atoms, projected on orthogonalised (Löwdin) atomic orbitals, in second variation, and positive where parallel to the atom's spin.", "The dipolar part is summed over the spin density of the run without spin–orbit coupling. It leaves out each atom's field on itself, taking an atom to be all the points that lie nearest to it. With touching spheres as the atoms, it would be −0.012 meV per magnetic atom, in place of −0.011.", "In its projected form, r²SCAN sees the spin density only along the direction that is being tested, so a tilt of the spins away from that direction has no exchange field.", "The finest k-mesh has 1,296 points. The directions' energies are summed on it by tetrahedra, which have no smearing but converge more slowly with the k-mesh. The density, the spin and orbital moments and the elements' shares have a Gaussian smearing of 0.1 eV. The PAW data and the cutoff, of 561 eV, are the defaults of the DFT code."]}, "run_times": {"this_property": ["r²SCAN single point (20 atoms, 162 k-points, spin-polarised): 38 s on 8 vCPUs (Intel Xeon).", "NumPy and SciPy, dipolar sum over the spin density: 6 s on 8 vCPUs (Intel Xeon).", "r²SCAN single point with force-theorem magnetic anisotropy, continued from the converged state, 2 runs (20 atoms, 162 k-points, spin-polarised): 2.3 min and 8.7 min (1,296-point k-mesh for the non-self-consistent bands) on 8 vCPUs (Intel Xeon).", "Together these used 93 vCPU-minutes."]}}